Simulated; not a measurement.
{"conductor": "Ru (hcp)", "boundary": "(11-26)[1-100] symmetric tilt boundary", "disorientation_deg": 55, "series": ["The resistance of grain boundaries in Ru (hcp): symmetric tilt about [1-100]", "The resistance of the (11-26)[1-100] symmetric tilt boundary in hcp conductors"], "method": "Landauer transmission at zero bias between two semi-infinite perfect crystals, from plane-wave PAW DFT in our DFT code, in r²SCAN, PBEsol and LAK (the meta-GGA of Lebeda, Aschebrock and Kümmel), all on one structure. The junction's potential comes from a slab of 152 atoms, with about 15 Å or more of each crystal, k-points that span 38 Å or more, a Gaussian smearing of 0.1 eV and no search for lower electronic states. The program then solved that slab again with Fermi–Dirac occupations at 300 K, on k-points that it chose for an error of 1% in the resistance (60 inequivalent ones in r²SCAN, where the table of runs counts the first run's). Each crystal's potential comes from a bulk run of its own. The plane waves fade out smoothly around 450 eV in r²SCAN, 360 eV in PBEsol and 570 eV in LAK. The conductance per area, G, is averaged over the electrons' energies at 300 K, with the atoms at rest, and is summed over 207 inequivalent k-points in r²SCAN, which the program refined. With G₁ and G₂ the perfect crystals' ballistic conductances, the specific resistance is 1/G − (1/G₁ + 1/G₂)/2, a formula that takes the arriving electrons' directions to be randomised. 1 fΩ m² is 10⁻¹⁵ Ω m².", "structure_found_by": "The clean boundary is flat, ordered and at 0 K. 2,679 trials on interatomic potentials, ranked by the learned potential PET-MAD, proposed its forms. r²SCAN relaxed the best in a periodic bicrystal, whose boundaries are about 12 Å apart, and this is the lowest that ended soundly, or the simplest that ties with it. It was then set between two perfect crystals at r²SCAN's lattice, which were held at the offset of that bicrystal's grains, and r²SCAN relaxed the 18 Å between them again, in a slab with about 7 Å or more of each.", "tests": "On 15 ordered grain boundaries in 11 conductors, 25 Å of each crystal in the slab changed the resistance by at most 0.5%. Relaxing a region about 10 Å thicker around each of those boundaries changed its resistance by at most 2%. As a second code, SIESTA with TBtrans repeated 200 of our smaller ordered boundaries in PBEsol, on the same structures and by the same formula. Of those, 95 had a guest, and 183 were drawn at random. It gave no result on 2 more. Our DFT code's whole resistance differed from SIESTA's by a median 1.3%, and by at most 20%.", "lab_check": "This method missed its lab check. As a share of what measured polycrystals show for each boundary crossed, which is itself uncertain by up to twofold, the median resistance of clean coincidence boundaries was about 90% in Al, 20% in Cu and 20% in Ni. Against less certain measurements it was about 50% in Au and 80% in Mo. Aluminium's coherent twin resisted 9 times as much as in its one measurement, in each of two programs. Earlier studies by this method missed too, as real boundaries in bulk metals resisted more than the calculated ones.", "doubts": ["Some of these results are doubtful; see the notes after them."], "results": {"r²SCAN": {"specific_resistance_fOhm_m2": 0.575, "conductance_per_fOhm_m2": 0.8749, "perfect_crystal's_ballistic_conductance_per_fOhm_m2": 1.76, "percent_of_channels_reflected": 50.3, "program's_estimate_of_the_k_sum's_error_in_the_conductance_percent": 0.9}, "PBEsol": {"specific_resistance_fOhm_m2": 0.578, "conductance_per_fOhm_m2": 0.8703, "perfect_crystal's_ballistic_conductance_per_fOhm_m2": 1.75, "percent_of_channels_reflected": 50.3, "program's_estimate_of_the_k_sum's_error_in_the_conductance_percent": 0.9}, "LAK": {"specific_resistance_fOhm_m2": 0.575, "conductance_per_fOhm_m2": 0.8765, "perfect_crystal's_ballistic_conductance_per_fOhm_m2": 1.77, "percent_of_channels_reflected": 50.4, "program's_estimate_of_the_k_sum's_error_in_the_conductance_percent": 0.8}}, "range_across_methods_as_percent_of_their_mean": 0.5, "resistivity_that_one_such_boundary_across_a_line_every_10_nm_would_add_uOhm_cm": {"r²SCAN": 5.75, "PBEsol": 5.78, "LAK": 5.75}, "copper_calculated_likewise": {"boundary": "Σ5 (210)[001] symmetric tilt boundary", "specific_resistance_fOhm_m2": {"r²SCAN": 0.142, "PBEsol": 0.14, "LAK": 0.146}, "this_boundary's_over_that": {"r²SCAN": 4.0, "PBEsol": 4.1, "LAK": 3.9}}, "the_boundary": {"about": "In r²SCAN, for the clean boundary in the periodic bicrystal. A bond joins atoms within 3.24 Å. An atom is disturbed if its neighbours lie, as a root mean square, over a tenth of the shortest bond from their places in either grain.", "lattice_constants_A": [2.704, 2.704, 4.262], "energy_J_m2": 1.918, "excess_volume_A3_per_A2": 0.27, "repeat's_area_A2": 42.9, "the_boundary's_plane_is": "a mirror", "disturbed_atoms_per_nm2": 28.0, "net_bonds_missing_per_nm2": 9.3, "shortest_distances_A": {"bicrystal": {"Ru–Ru": 2.44}, "bulk": {"Ru–Ru": 2.64}}}, "its_electrons": {"method": "r²SCAN", "percent_reflected_at_0.15_eV_below_the_Fermi_level_at_it_and_0.15_eV_above": [51, 50, 50], "least_and_most_Bader_charge_e": {"between_the_crystals": {"Ru": [-0.04, 0.02]}, "in_the_lower_crystal": {"Ru": 0.0}}}, "structure": {"repeat_in_the_plane_A": [[4.6836, 0.0, 0.0], [0.0, 9.1639, 0.0]], "lower_crystal": {"fills_the_heights_below_A": 2.652, "vectors_A": [[4.6836, 0.0, 0.0], [0.0, 9.1639, 0.0], [-2.3418, 1.1969, 0.6289]], "atoms_A": [["Ru", -0.781, 2.684, 3.596], ["Ru", 0.781, 1.693, 5.482]]}, "atoms_between_A": [["Ru", 0.78, 6.063, 2.964], ["Ru", 1.562, 1.481, 2.964], ["Ru", 3.119, 7.255, 3.604], ["Ru", 3.906, 2.673, 3.604], ["Ru", 0.78, 8.444, 4.225], ["Ru", 1.561, 3.862, 4.225], ["Ru", 3.126, 0.491, 4.852], ["Ru", 3.9, 5.073, 4.852], ["Ru", 0.778, 1.669, 5.484], ["Ru", 1.564, 6.251, 5.484], ["Ru", 3.891, 7.474, 6.105], ["Ru", 3.134, 2.892, 6.105], ["Ru", 0.77, 4.056, 6.731], ["Ru", 1.572, 8.638, 6.731], ["Ru", 3.135, 5.28, 7.391], ["Ru", 3.891, 0.698, 7.391], ["Ru", 0.741, 6.449, 7.965], ["Ru", 1.601, 1.867, 7.965], ["Ru", 3.156, 7.689, 8.667], ["Ru", 3.869, 3.107, 8.667], ["Ru", 1.588, 4.274, 9.18], ["Ru", 0.754, 8.856, 9.18], ["Ru", 3.831, 5.499, 9.96], ["Ru", 3.194, 0.917, 9.96], ["Ru", 1.545, 6.703, 10.374], ["Ru", 0.797, 2.121, 10.374], ["Ru", 1.471, 9.043, 11.593], ["Ru", 0.871, 4.462, 11.593], ["Ru", 3.309, 3.175, 11.593], ["Ru", 3.716, 7.757, 11.593], ["Ru", 0.797, 2.121, 12.813], ["Ru", 1.545, 6.703, 12.813], ["Ru", 3.831, 5.499, 13.227], ["Ru", 3.194, 0.917, 13.227], ["Ru", 1.588, 4.274, 14.006], ["Ru", 0.754, 8.856, 14.006], ["Ru", 3.156, 7.689, 14.52], ["Ru", 3.869, 3.107, 14.52], ["Ru", 1.601, 1.867, 15.221], ["Ru", 0.741, 6.449, 15.221], ["Ru", 3.135, 5.28, 15.796], ["Ru", 3.891, 0.698, 15.796], ["Ru", 0.77, 4.056, 16.455], ["Ru", 1.572, 8.638, 16.455], ["Ru", 3.891, 7.474, 17.081], ["Ru", 3.134, 2.892, 17.081], ["Ru", 1.564, 6.251, 17.702], ["Ru", 0.778, 1.669, 17.702], ["Ru", 3.9, 5.073, 18.334], ["Ru", 3.126, 0.491, 18.334], ["Ru", 1.561, 3.862, 18.961], ["Ru", 0.78, 8.444, 18.961], ["Ru", 3.906, 2.673, 19.582], ["Ru", 3.119, 7.255, 19.582], ["Ru", 1.562, 1.481, 20.223], ["Ru", 0.78, 6.063, 20.223]], "upper_crystal": {"fills_the_heights_above_A": 20.534, "vectors_A": [[-4.6836, 0.0, 0.0], [0.0, -9.1639, 0.0], [2.3418, -1.1969, 0.6289]], "atoms_A": [["Ru", 5.464, 6.48, 15.189], ["Ru", 3.903, 7.471, 17.075]]}}, "notes_on_the_results": {"doubts": ["In the transmission's longer slab r²SCAN leaves a force of 0.15 eV/Å on a relaxed atom."]}, "run_times": ["r²SCAN relaxation between two leads, in our DFT code (100 atoms): 14 s on one H200.", "r²SCAN transmission in our DFT code (152 atoms): 227 s on one H200.", "PBEsol transmission in our DFT code (152 atoms): 148 s on one H200.", "LAK transmission in our DFT code (152 atoms): 282 s on one H200."]}